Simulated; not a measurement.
{"formula": "Sr3CoMn2O9", "space_group": "C2/m", "property": "relaxed structure and formation energy", "method": {"name": "r²SCAN+U (U = 2.3 eV on Co and 1.7 eV on Mn)", "program": "dft", "known_error": "On oxides and halides with a U in our tests, it missed measured formation enthalpies by 0.03 eV per atom and volumes by 1% on average. Its competing phases and elements may have used any of our builds. Put on one zero, their energies agreed within 0.13 meV per atom in nine of ten, but about one magnetic run in fifty ended in another state."}, "notes": ["A learned potential took the relaxation's first steps, and DFT finished it. No distortion of lower symmetry was looked for, except any that an order of spins or orbitals brings, so the crystal may be unstable against one.", "The hull is built from a list of measured and predicted phases of these elements, in the same method. Most of those were relaxed by a learned potential and then loosely by DFT, which in a few left the potential's cell as it was.", "The energies of the metals with a U, and of O₂, F₂ and Cl₂, each have a shift that is fitted to measured formation enthalpies.", "The states at the Fermi level are averaged over about 0.1 eV.", "A label such as Sr1 counts that element's sites, in the structure's order.", "The formation energy is relative to fcc Sr (ferromagnetic in r²SCAN, unlike the real metal; the moments lower that metal by about 8 meV per Sr atom), Co's fitted energy, Mn's fitted energy and O₂'s fitted energy.", "Our list of phases has no other structure of this formula, so none was compared.", "r²SCAN+U can choose the wrong magnetic order, or give one to a crystal that really has none.", "With a U, an order of the d orbitals can distort a crystal far more than it really does."], "caution": "Some of these results are doubtful; see the notes after them.", "values": {"formation_energy_eV_per_atom": -2.301, "energy_above_hull_meV_per_atom": 49, "band_gap_eV": 0.0, "states_at_fermi_level_per_eV_per_atom": 0.25, "unenhanced_sommerfeld_coefficient_mJ_per_K2_per_mol_of_atoms": 0.59, "density_g_per_cm3": 5.62, "volume_Å3_per_atom": 11.35, "magnetic_order": "ferromagnetic", "kind_of_order_is_decided_in_this_method": false, "net_moment_μB_per_formula_unit": 11.0, "dimensions_of_bonding": 3, "is_polar": false, "nearest_neighbours_Å": {"Mn–O": 1.86, "Co–O": 1.95, "Sr–O": 2.7}, "neighbours": {"Sr1 and Sr2": "12 O at 2.70 to 2.74 Å [SrO₁₂ cuboctahedron]", "Co": "6 O (4 at 1.95 and 2 at 2.00 Å) [CoO₆ octahedron]", "Mn": "6 O at 1.86 to 1.94 Å [MnO₆ octahedron]", "O1 and O2": "2 Mn at 1.92 to 1.94 Å (180° apart) and 4 Sr at 2.70 to 2.72 Å", "O3 and O4": "1 Mn at 1.86 to 1.88 Å, 1 Co at 1.95 to 2.00 Å (Mn–O–Co 179 to 180°) and 4 Sr at 2.70 to 2.74 Å"}, "shortest_distances_of_other_pairs_Å": {"Sr–Mn": 3.32, "Sr–Co": 3.32, "Co–Mn": 3.83, "Sr–Sr": 3.83, "Mn–Mn": 3.84}, "lowest_mixture_of_other_formulas": [{"formula": "SrMnO3", "space_group": "C222_1", "share_of_atoms": 0.518, "formation_energy_eV_per_atom": -2.551, "structure_is_from": "the Materials Project"}, {"formula": "SrCo3O6", "space_group": "C2", "share_of_atoms": 0.222, "formation_energy_eV_per_atom": -1.619, "structure_is_by_analogy": true}, {"formula": "Sr7Mn4O15", "space_group": "P2_1/c", "share_of_atoms": 0.193, "formation_energy_eV_per_atom": -2.709, "structure_is_from": "the Materials Project"}, {"formula": "SrO2", "space_group": "C2/c", "share_of_atoms": 0.067, "formation_energy_eV_per_atom": -2.196, "structure_is_from": "OQMD"}], "energy_above_that_mixture_meV_per_atom": 49}, "structure": {"cell": {"a": 9.447, "b": 5.399, "c": 6.674, "beta": 90.36}, "sites": [["Sr", "2a", 0, 0, 0], ["Sr", "4i", 0.3333, 0, 0.6666], ["Co", "2c", 0, 0, 0.5], ["Mn", "4i", 0.3333, 0, 0.1673], ["O", "2b", 0, 0.5, 0], ["O", "4e", 0.25, 0.25, 0], ["O", "4i", 0.1728, 0, 0.328], ["O", "8j", 0.0839, 0.2533, 0.6712]], "relaxed_in": "r²SCAN+U (U = 2.3 eV on Co and 1.7 eV on Mn)", "before_relaxation": {"source": "a calculated one from the Alexandria database", "space_group": "P-3m1", "cell": {"a": 5.511, "c": 6.723}, "sites": [["Sr", "1a", 0, 0, 0], ["Sr", "2d", "1/3", "2/3", 0.3337], ["Co", "1b", 0, 0, 0.5], ["Mn", "2d", "1/3", "2/3", 0.8316], ["O", "3e", 0.5, 0, 0], ["O", "6i", 0.1691, 0.8309, 0.6683]]}}, "notes_on_the_results": {"notes": ["The crystal's structure is within 0.1 Å of space group P-3m1.", "The crystal's relaxation began in space group P-3m1 with 15 atoms in the primitive cell, and didn't keep that symmetry.", "Through its 12 O, Sr1 shares faces with 6 Sr, 2 Co and 6 Mn, and corners with 12 Sr. Through its 12 O, Sr2 shares faces with 6 Sr, 3 Co and 5 Mn, and corners with 12 Sr. Through its 6 O, Co shares faces with 8 Sr, and corners with 6 Mn. Through its 6 O, Mn shares faces with 8 Sr, and corners with 3 Co and 3 Mn (Mn–O–Mn 180°).", "The SrO₂ in the mixture lies 9 meV per atom below a measured form, which is in space group I4/mmm (COD 1010114).", "Occupations of the d shells' natural orbitals, out of 1 for each spin, with U = 2.3 eV on Co and 1.7 eV on Mn: Co, majority 1.00 × 3, 0.97 × 2 and minority 0.99, 0.32, 0.29, 0.21, 0.17; Mn, majority 0.99 × 3, 0.49, 0.48 and minority 0.29 × 2, 0.16, 0.15 × 2.", "The electrons with a U may settle in several states, and this is the lowest that a search found in this cell. The orbitals with a U have less symmetry than the starting structure, and the atoms were free to follow.", "Its Fermi level lies about 0.4 eV below a gap of about 0.6 eV, with 1 hole between them for every 15 atoms.", "The crystal comes out as a metal with its U, which suits insulators: a U favours moments, and an order of charges or orbitals that would open a gap can be missed."]}, "run_times": {"relaxation_and_ground_state": ["The learned potential PET-OMat, first guess at the structure, which DFT may not use (15 atoms): 8 s on 4 vCPUs (AMD EPYC).", "r²SCAN+U single point, 20 runs (15 atoms): from 10 s (36 k-points, spin-polarised, light settings) to 52 s (72 k-points, spin-polarised) on 4 vCPUs, summing to 8.5 min.", "r²SCAN+U single point, 19 runs (spin-polarised, light settings): from 8 s (15 atoms, 144 k-points) to 27 s (60 atoms, 36 k-points) on 16 vCPUs (AMD EPYC), summing to 5.5 min.", "r²SCAN+U search for the lowest filling of the orbitals, 3 runs (15 atoms, 18 k-points, spin-polarised, light settings): 12 s to 4.8 min each on 4 vCPUs, summing to 8.4 min.", "r²SCAN+U relaxation, 9 runs (spin-polarised): from 26 s (15 atoms, 288 k-points, 6 steps) to 1.8 min (30 atoms, 120 k-points, 10 steps) on 16 vCPUs, summing to 9.2 min.", "r²SCAN+U single point with band energies, 4 runs (15 atoms, 576 k-points, spin-polarised): from 24 s (bands at 40 k-points) to 54 s (bands at 320 k-points) on 16 vCPUs (AMD EPYC), summing to 2.4 min.", "Together these used 5.7 vCPU-hours."]}}